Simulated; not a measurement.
{"formula": "Cu4NiS4", "space_group": "I-42m", "property": "altermagnetism and spin splitting", "method": {"name": "r²SCAN", "program": "dft", "known_error": "Its classing of a given order agreed with a second analysis for all 137 antiferromagnets in our tests, so it is as sure as the calculated order and structure."}, "notes": ["The remaining notes are on the crystal's structure and ground state.", "r²SCAN can give a metal moments that are too large, or that the real one lacks, and can choose the wrong order."], "structure": {"cell": {"a": 5.278, "c": 10.484}, "sites": [["Cu", "4c", 0, 0.5, 0], ["Cu", "4e", 0, 0, 0.2532], ["Ni", "2a", 0, 0, 0], ["S", "8i", 0.2471, 0.2471, 0.1253]], "relaxed_in": "r²SCAN", "starting_structure": "a calculated one from the Alexandria database"}, "values": {"is_altermagnet": false, "largest_spin_moment_within_a_sphere_μB": 0.83}, "ground_state": {"method": "r²SCAN", "program": "dft", "energy_above_hull_meV_per_atom": 35, "magnetic_order": "antiferromagnetic"}, "notes_on_the_results": {"notes": ["In the calculated order, spins are parallel out to 5.28 Å, and opposed in all of the Ni–Ni pairs at 6.43 Å and in none at 7.46 Å. The real crystal's pattern can be another.", "It isn't an altermagnet, since a translation takes one spin's atoms to the other's, which makes the two spins' bands the same at every k-point. None of the orders that were searched is one."]}}